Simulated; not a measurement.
{"formula": "Dy4Si3S12", "space_group": "P2_1/c", "property": "refractive index and optical absorption", "method": {"name": "r²SCAN by independent particles, moved to HSE06's gap, without excitons, local fields, phonons or spin–orbit coupling", "program": "our DFT code", "known_error": "We have no test with 4f electrons held in the core, and in our tests on 54 other crystals with direct gaps over 1.2 eV, it missed the refractive index measured below the gap by 3% on average."}, "notes": ["The 4f electrons of Dy are held in the core, so every transition from or to them is missing, and the real crystal can absorb light below these onsets.", "The onsets share the error of HSE06's gap. In our tests on six semiconductors with 4f electrons in the core, HSE06's gap was narrower than the measured one, mostly an edge of absorption, by 0.35 eV on average and by up to 0.6.", "The remaining notes are on the crystal's structure and ground state.", "Dy is calculated as trivalent, with its 4f electrons held in the core, so their moment and levels are left out. Its PAW file is pslibrary's, regenerated with an added f projector that was set by agreement with VASP.", "The gap in r²SCAN is usually too narrow, but the 4f levels that are left out, above all Pr's and Tb's, can really lie inside a wide gap, and make the real one narrower still."], "caution": "The crystal's structure or ground state is in some doubt; see the notes after the results.", "values": {"refractive_index_at_long_wavelengths": 2.33, "electronic_permittivity": 5.41, "refractive_index_at_589_nm": 2.43, "refractive_index_at_589_nm_by_polarisation": {"along b": 2.41, "at 44° from a": 2.42, "at 23° from c": 2.45}, "birefringence_at_long_wavelengths": 0.026, "birefringence_at_589_nm": 0.033, "abbe_number": 18, "onset_of_direct_absorption_at_1_per_μm_eV": 3.51, "onset_above_band_gap_eV": 0.22, "onset_of_direct_absorption_at_10_per_μm_eV": 4.21, "direct_absorption_at_589_nm_per_μm": 0, "efficiency_of_an_ideal_solar_cell_0.5_μm_thick_by_direct_absorption_percent": 1.2}, "structure": {"cell": {"a": 9.871, "b": 11.021, "c": 17.142, "beta": 110.85}, "sites": [["Dy", "4e", 0.0163, 0.0175, 0.1254], ["Dy", "4e", 0.1047, 0.6255, 0.1335], ["Dy", "4e", 0.3153, 0.6504, 0.9411], ["Dy", "4e", 0.4701, 0.2372, 0.2898], ["Si", "4e", 0.0252, 0.2155, 0.7331], ["Si", "4e", 0.2576, 0.6192, 0.56], ["Si", "4e", 0.3988, 0.0514, 0.6183], ["S", "4e", 0.0657, 0.543, 0.8138], ["S", "4e", 0.097, 0.742, 0.4869], ["S", "4e", 0.106, 0.2117, 0.8641], ["S", "4e", 0.1575, 0.6644, 0.3136], ["S", "4e", 0.1832, 0.0557, 0.0265], ["S", "4e", 0.1887, 0.22, 0.1918], ["S", "4e", 0.1919, 0.0242, 0.5256], ["S", "4e", 0.2647, 0.6526, 0.684], ["S", "4e", 0.3816, 0.5241, 0.2293], ["S", "4e", 0.4463, 0.064, 0.4064], ["S", "4e", 0.4592, 0.6572, 0.553], ["S", "4e", 0.4789, 0.2282, 0.6279]], "relaxed_in": "r²SCAN", "starting_structure": "a measured one from the Crystallography Open Database"}, "ground_state": {"method": "r²SCAN", "program": "our DFT code", "energy_above_hull_meV_per_atom": 0, "magnetic_order_without_4f_moments": "none"}, "notes_on_the_results": {"notes": ["Every transition is moved up by 0.60 eV, which makes the least direct gap 3.38 eV, as in HSE06. The band gap in HSE06 is 3.29 eV, and without phonons nothing is absorbed between the two.", "The transition across r²SCAN's least direct gap, at Γ, is forbidden or nearly so: its Kane energy 2|p|²/m is under 0.01 eV. The first transition at that point whose mean Kane energy is 1 eV or more lies 1.10 eV higher.", "The polarisations' onsets lie close together: their spread, from where one reaches 1 per μm to where all do, is 0.06 eV.", "Up to 10 eV, the mean ε₂, smoothed by 0.1 eV, has a peak of 8.5 at 7.6 eV.", "The remaining notes are on the crystal's structure and ground state.", "Learned potentials relaxed some other structures of this formula and put them higher, and DFT didn't calculate them, so one may still be lower."]}, "run_times": {"this_property": ["Our DFT code, HSE06 single point with band energies (76 atoms, 4 k-points, bands at 6 k-points): 1.9 h on 32 vCPUs (Intel Xeon).", "Our DFT code, r²SCAN single point with independent-particle optics (76 atoms, 12 k-points, 657 bands, k·p interpolation between the k-points): 3.7 min on 16 vCPUs (Intel Xeon).", "Our DFT code, r²SCAN single point with independent-particle optics (76 atoms, 12 k-points, 1 k-point for the optics, 224 empty bands): 2.4 min on 16 vCPUs (Intel Xeon).", "Together these used 63 vCPU-hours."]}}